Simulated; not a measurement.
{"formula": "CaH2P2O7", "space_group": "C2/c", "property": "point defect", "of": {"defect": "C on O's site", "site": ["O", "4e", 0, 0.5252, 0.25]}, "method": {"name": "r²SCAN supercell at one k-point, searched from several starting structures in PBEsol, relaxed in VASP, given its energies by single points in our DFT code, corrected for its size, and set against HSE06's band edges", "program": "VASP 6.6.1 for the supercells' structures, with our DFT code for their energies, our DFT code for the band edges and the permittivity, and pydefect 0.10.1 for the correction", "known_error": "Twenty-four acceptors' levels were 0.26 eV from measured ones on average, and mostly too deep; formation energies were 0.5 eV off for Schottky and Frenkel pairs, nearly all in halides, and a like calculation of neutral oxygen vacancies was 0.8 eV off. All those tests but the oxygen vacancies' had VASP's energies for the supercells, and not our DFT code's. The cells weren't relaxed again in our DFT code, which would usually change the energies only slightly. A capture's relaxation and emission peak are more sensitive to that."}, "notes": ["The remaining notes are on the crystal's structure and ground state.", "The gap in r²SCAN is typically 20 to 30% too narrow, by our tests."], "values": {"host_band_gap_eV": 7.7, "stable_charges": [4, 2, 0, -1, -2], "further_charges_may_be_stable": true, "transition_levels": [{"charges": "+4/+2", "above_valence_band_eV": 1.59, "below_conduction_band_eV": 6.11}, {"charges": "+2/0", "above_valence_band_eV": 2.99, "below_conduction_band_eV": 4.71}, {"charges": "0/-1", "above_valence_band_eV": 3.19, "below_conduction_band_eV": 4.51}, {"charges": "-1/-2", "above_valence_band_eV": 4.96, "below_conduction_band_eV": 2.74}], "formation_energy_with_fermi_level_at_valence_band_top_eV": {"+4": null, "+3": null, "+2": 0.04, "+1": 3.21, "0": 6.02, "-1": 9.22, "-2": 14.18}, "formation_energy_with_fermi_level_in_mid_gap_eV": 5.37, "growth_for_these_energies": {"favours_the_defect": "most", "chemical_potentials_from_elements_at_0_K_eV": {"C": -0.03, "O": -2.03}, "in_equilibrium_with": ["H₂ gas at 1000 K and 1 bar", "solid CaP₂O₆", "solid CO₂ from the Materials Project"]}, "unpaired_electrons": {"+4": 0, "+2": 0, "0": 0, "-1": 1, "-2": 0}}, "structure": {"cell": {"a": 7.355, "b": 8.094, "c": 9.81, "beta": 100.97}, "sites": [["Ca", "4a", 0, 0, 0], ["H", "8f", 0.2138, 0.293, 0.1509], ["P", "8f", 0.1643, 0.3849, 0.6907], ["O", "4e", 0, 0.5252, 0.25], ["O", "8f", 0.0918, 0.24, 0.6049], ["O", "8f", 0.1949, 0.1728, 0.174], ["O", "8f", 0.2433, 0.0206, 0.8755]], "relaxed_in": "r²SCAN", "starting_structure": "a calculated one from the Materials Project"}, "ground_state": {"method": "r²SCAN", "program": "our DFT code", "energy_above_hull_meV_per_atom": 0, "magnetic_order": "none"}, "notes_on_the_results": {"notes": ["Charges from +4 to −2 were calculated, in a supercell of 96 atoms whose images lie 10.9 Å apart. There, at one mean-value k-point, away from Γ, VASP relaxed 27 defect structures with PBEsol, and then, with r²SCAN, the best at each charge that the defect held. A relaxation stops, often at its first step in the second functional, once it is predicted to gain under 4 meV more in the first or 8 meV in the second, and that gain is counted. One that runs out of steps may have up to 50 meV left. The size correction (after Kumagai and Oba) uses a static permittivity of 5.0 to 7.0 by axis. Of three sites it is on the one that is lowest at a charge of −2, by 0.28 and 2.46 eV in PBEsol. Its other charges were started only there, and on another site its levels may differ. Of the four sites that O has, only three were calculated.", "Aligned by the mean electrostatic potential, HSE06's valence-band top lies 0.83 eV below r²SCAN's, and its conduction-band bottom 0.35 eV above r²SCAN's, whose gap is 6.52 eV with the supercell's settings. Unless it is said below, a deep level stays put while those edges move, so its depth changes by that edge's shift.", "The formation energies and levels are from single points in our DFT code with r²SCAN, at the same k-point, on the structures that VASP relaxed: the perfect cell's and the defect's at charges of +4, +3, +2, +1, 0, −1 and −2. The elements' energies are our DFT code's too, as the chemical potentials are. The structures, the spins, the orbitals that decide which states count and the relaxation that follows a capture are VASP's. So are r²SCAN's own gap and band edges above, and the energy by which the perfect crystal traps a carrier, which therefore compares only roughly with the energies here.", "The level (+4/+2) takes more than one electron at once, but a charge between may be stable, so a negative U isn't shown. The level (+2/0) takes more than one electron at once (negative U), and there the charge +1 lies 0.18 eV higher.", "At a charge of −2, it has 2 P at 1.63 Å, where O had 2 P at 1.61 Å, and lies 0.6 Å off the site, and one O atom has moved 0.7 Å away from the defect's site. At a charge of −1, with one unpaired electron and 70% of the atoms' spin on one C, it has 2 P at 1.68 Å, where O had 2 P at 1.61 Å. At a charge of 0, it has 2 P at 1.70 to 1.75 Å, where O had 2 P at 1.61 Å, and lies 0.6 Å off the site. At a charge of +2, it has 1 O at 1.20 Å, where O had 2 P at 1.61 Å (of which 2 P are now 1.84 Å away), and lies 0.4 Å off the site, and one O atom has moved 2.0 Å off its site. At a charge of +4, it has 2 O at 1.19 to 1.45 Å, where O had 2 P at 1.61 Å (of which 2 P are now 1.89 to 2.40 Å away), and lies 1.4 Å off the site, and one H atom has moved 2.3 Å away from the defect's site.", "H₂ and O₂ are taken as no richer than at 1000 K and 1 bar, and all else is at 0 K. With the Fermi level near enough to the valence-band top, or less than 0.61 eV below the conduction-band bottom, its energy may be below zero, and if so it would form until it had pushed the Fermi level back.", "The size correction reaches 4.7 eV, so the energy at a charge of +4 and +3 is less sure. By this method, the last hole at a charge of +4 is bound hardly more deeply, if at all, than one that traps itself in the perfect crystal, which gains 1.43 eV with its self-interaction avoided. So it may belong or pass to the host, and that charge may not be stable. No charge more positive than +4 was calculated, though it may reach one, so a level may be missing, and the formation energy too high. Only the nearest neighbours are listed, so longer bonds may be left out. HSE06 often makes so wide a gap too narrow, by a few tenths of an eV or, in the widest, by over 2 eV, so levels may lie further from one edge or both than is given, and one just inside the true gap may be missed. The edges' error also passes into the formation energies of charged states, and of those with a shallow or localised carrier.", "At one or more charges, the potentials at the distant atoms, on which the correction for the supercell's size is aligned, disagree among themselves. So that correction is unusually uncertain there, and the values that it's likeliest to spoil aren't given.", "With two or more holes, this defect may have a lower structure than the search found, since the atoms around it can then bond or move in more ways than were tried. So the values that this is likeliest to change aren't given, and the others are for the structures that were found."]}, "run_times": {"this_property": ["Our DFT code, r²SCAN single point (24 atoms, 30 k-points): 14 s on 4 vCPUs (AMD EPYC).", "Our DFT code, HSE06 single point with band energies (24 atoms, 18 k-points, bands at 1 k-point): 42 s on 16 vCPUs (AMD EPYC).", "Our DFT code, r²SCAN single point with band energies (24 atoms, 75 k-points, bands at 4 k-points): 4 s on 16 vCPUs (AMD EPYC).", "Our DFT code, r²SCAN DFPT Γ-point phonons, permittivity and Born charges with their ground state (24 atoms, 30 k-points, further k-points of its own for the field's response): 35 s on 16 vCPUs (AMD EPYC).", "pydefect, finite-size charge corrections, 34 runs: 2 to 3 s each on 4 vCPUs, summing to 73 s.", "Our DFT code, r²SCAN single point, 8 runs (96 atoms, 1 k-point): from 38 s to 94 s (spin-polarised, charged cell) on 4 vCPUs (Intel Xeon), summing to 9.3 min.", "Its runs, timed or not, include those on the perfect crystal, and any on an element, but not those behind its hull of competing phases."]}}